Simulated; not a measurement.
{"formula": "BaMgPt2Ga2", "space_group": "P-3m1", "property": "Bader charges", "method": {"name": "r²SCAN, with Bader's analysis of the density", "program": "our DFT code", "known_error": "In our tests on over 100 crystals, our DFT code's and VASP's mean charges of an element differed by 0.01 e in the median, and by about 0.3 e at most, in perchlorates, where our DFT code's match a calculation with all the electrons."}, "notes": ["A Bader charge is not an oxidation state: in a salt it's usually smaller, and in an alloy it also counts how the atoms share the space.", "Our own script averages the atoms' charges, and gives any maximum of the density on a bond between two like atoms of a non-metal or metalloid to those atoms.", "Electrons between the atoms, as in an electride, count as an atom's unless the density has a maximum there.", "The values leave out spin–orbit coupling."], "values": {"mean_charges_e": {"Ba": 1.31, "Mg": 1.62, "Pt": -1.65, "Ga": 0.18}, "mean_basin_volumes_Å3": {"Ba": 27.9, "Mg": 5.7, "Pt": 29.7, "Ga": 17.9}}, "structure": {"cell": {"a": 4.415, "c": 7.636}, "sites": [["Ba", "1a", 0, 0, 0], ["Mg", "1b", 0, 0, 0.5], ["Pt", "2d", "1/3", "2/3", 0.3274], ["Ga", "2d", "1/3", "2/3", 0.6775]], "relaxed_in": "r²SCAN", "starting_structure": "a calculated one from the Alexandria database"}, "ground_state": {"method": "r²SCAN", "program": "our DFT code", "energy_above_hull_meV_per_atom": 0, "magnetic_order": "none"}, "run_times": {"this_property": ["Our DFT code, r²SCAN single point with Bader charges (6 atoms, 847 k-points): 22 s on 4 vCPUs (AMD EPYC)."]}}